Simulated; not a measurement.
{"formula": "CrFeRh2", "space_group": "Pmmm", "property": "magnetic moments under pressure", "method": {"name": "r²SCAN, from cells of slightly less and more volume with the shape and atoms relaxed, at 0 K", "program": "dft", "known_error": "In our tests of r²SCAN on three strongly magnetic metals, the net moment's fall with pressure was within 12% of the measured one in two of them, but three times too small in YFe₂, and in 29 crystals whose d ln m/d ln V was 1 or more, another meta-GGA found no magnetic order in half, and typically differed by a factor of two in the rest."}, "notes": ["The remaining notes are on the crystal's structure and ground state.", "r²SCAN puts the magnetic metals Cr, Fe and Co too low in energy beside many of their compounds, so one that has been made can seem unstable, most of all where that element is among its competing phases.", "r²SCAN can give a metal moments that are too large, or that the real one lacks, and can choose the wrong order."], "caution": "The crystal's structure or ground state is in some doubt; see the notes after the results.", "values": {"log_moment_slope_with_log_volume": 0.9, "hydrostatic_bulk_modulus_GPa": 202}, "structure": {"cell": {"a": 2.73, "b": 3.561, "c": 5.451}, "sites": [["Cr", "1a", 0, 0, 0], ["Fe", "1c", 0, 0, 0.5], ["Rh", "2t", 0.5, 0.5, 0.2545]], "relaxed_in": "r²SCAN", "starting_structure": "a calculated one from the Alexandria database"}, "ground_state": {"method": "r²SCAN", "program": "dft", "energy_above_hull_meV_per_atom": 35, "magnetic_order": "antiferromagnetic"}, "notes_on_the_results": {"notes": ["With 2% less and more volume (steps of 0.02 in ln V), and the shape and atoms relaxed, in the same magnetic order, the pressure changes by +4.24 and −3.84 GPa, which is a bulk modulus of 202 GPa. Each 1% of volume changes a by 0.38%, b by 0.24% and c by 0.38%.", "The integral of the spin density's size, which is 1.67 μB per atom, changes by −1.83% when squeezed and by +1.78% when stretched, so d ln m/d ln V is 0.90.", "The remaining notes are on the crystal's structure and ground state.", "Another structure of this formula, one from OQMD in space group I4/mmm, lies 15 meV per atom below the crystal."]}, "run_times": {"this_property": ["r²SCAN relaxation in a fixed cell, 8 runs (8 atoms, 840 k-points, spin-polarised): from 22 s (1 step) to 52 s (3 steps) on 16 vCPUs (Intel Xeon), summing to 4.8 min."]}}